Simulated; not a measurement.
{"formula": "Fr2NaPuCl6", "space_group": "Fm-3m", "property": "electric field gradients and quadrupole couplings", "method": {"name": "r²SCAN+U (U = 1 eV on Pu)", "program": "dft", "known_error": "In our tests on 74 crystals, none a known magnet or with a U, 83 quadrupole couplings lay typically 10% from the measured ones, but small ones can be far off, and in four salts with nearly degenerate d orbitals Fe's Mössbauer splittings were mostly 1.6 to 3 times too large."}, "notes": ["The gradients are for atoms at rest. Vzz is the tensor's principal value of largest size. A coupling is the size of eQVzz/h, for the isotope's tabulated quadrupole moment Q (Stone, IAEA, INDC(NDS)-0833, 2021).", "Spin–orbit coupling is left out, which can move the gradients at and beside Pu. In our tests it moved some heavy elements' by next to nothing, and Bi's in Bi₂Se₃ by over half.", "We haven't compared a gradient at Fr with measurement, so the known error doesn't cover it.", "The remaining notes are on the crystal's structure and ground state.", "Nearly all the compounds of Fr from which the hull is built are copies of like elements' compounds, so a missing competing phase is likelier than usual.", "With spin–orbit coupling a gap in r²SCAN+U is usually too narrow, so it needn't be nearer the real one than the gap without.", "r²SCAN+U can choose the wrong magnetic order, or give one to a crystal that really has none."], "caution": "The crystal's structure or ground state is in some doubt; see the notes after the results.", "values": {"sites": {"Fr": {"Vzz_1e21_V_per_m2": 0.078, "asymmetry": 0.0}, "Na": {"Vzz_1e21_V_per_m2": -0.079, "asymmetry": 0.0, "isotope": "23Na", "quadrupole_coupling_size_MHz": 0.198, "highest_NQR_line_MHz": 0.099}, "Pu": {"Vzz_1e21_V_per_m2": null}, "Cl": {"Vzz_1e21_V_per_m2": 3.57, "asymmetry": 0.03, "Vzz_axis": "along ⟨100⟩ (along its bonds to Na and Pu)", "isotope": "35Cl", "quadrupole_coupling_size_MHz": 7.06, "highest_NQR_line_MHz": 3.53}}}, "structure": {"cell": {"a": 10.959}, "sites": [["Fr", "8c", 0.25, 0.25, 0.25], ["Na", "4a", 0, 0, 0], ["Pu", "4b", 0.5, 0.5, 0.5], ["Cl", "24e", 0.252, 0, 0]], "relaxed_in": "r²SCAN+U (U = 1 eV on Pu)", "starting_structure": "a guess, made by putting other elements into another crystal's structure, with its cell estimated from like compounds, by learned potentials and a fit to DFT's volumes"}, "ground_state": {"method": "r²SCAN+U", "program": "dft", "energy_above_hull_meV_per_atom": 0, "magnetic_order": "ferromagnetic", "kind_of_order_is_decided_in_this_method": false}, "notes_on_the_results": {"notes": ["In 10²¹ V/m², Vzz comes out as +4.57 (asymmetry 0.00) at Pu. That isn't given as a value, since the f shell may be partly filled, and this calculation can't be relied on for which of its orbitals are filled.", "Among the atoms of Cl, Vzz lies along 3 different directions.", "By Löwdin's projections, Cl's p orbital along the axis of Vzz holds 1.81 electrons, and the two across it 1.89 each on average. These counts move charge from anions to cations, so they compare only between sites with like neighbours, and to about 0.03 electron. In our tests an imbalance of under 0.2 electron followed the gradient poorly.", "The gradients are those of the magnetic state, whose order, uneven filling of the orbitals or slight distortion can give a site a gradient or an asymmetry that the structure's symmetry forbids. Where it makes a site's atoms differ, the largest is given. Vzz runs from +2.39 to +3.57 at Cl. An NQR line leaves out the hyperfine field of that order, which would split it.", "The remaining notes are on the crystal's structure and ground state.", "The ground state's moments on plutonium are the spins alone, without the orbital moments that spin–orbit coupling brings. The real moments on plutonium, and their order, may be quite different, or they may vanish.", "The magnetic order is undecided, since the lowest states are too close to rank with confidence. The spins lie 7.7 Å or more apart and hardly couple, so they would be paramagnetic at all but the lowest temperatures.", "The electrons with a U may settle in several states, and this is the lowest that a search found in this cell."]}, "run_times": {"this_property": ["r²SCAN+U single point with electric field gradients (10 atoms, 128 k-points, spin-polarised): 55 s on 4 vCPUs (Intel Xeon).", "r²SCAN+U single point (10 atoms, 128 k-points, spin-polarised): 68 s on 4 vCPUs (Intel Xeon).", "Together these used 8.2 vCPU-minutes."]}}